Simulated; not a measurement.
{"formula": "Ba3MgRuIrO9", "space_group": "P-3m1", "property": "infrared spectrum", "method": {"name": "PBEsol+U (U = 2.5 eV on Ir and 3.5 eV on Ru), from the harmonic vibrations at Γ and the Born charges", "program": "dft", "known_error": "In our tests of r²SCAN on 200 measured infrared and Raman lines of 41 crystals, half of the frequencies were within 1.6% and nine in ten within 7%, soft ones worst, but no intensity was compared with a measurement; none of those tests was on a magnet or was in PBEsol+U."}, "notes": ["By symmetry, the optical modes are 11A1g + 14Eg, seen in Raman spectra alone; 12A2u + 15Eu, seen in infrared spectra alone; and 3A1u + 3A2g, seen in neither.", "Only a few kinds of bond are examined in naming a mode's motion, so it may also stretch others.", "The magnetic order has less symmetry than the atoms, and the modes are averaged over its domains, so any splitting that it causes is left out.", "The lines are at their harmonic, transverse frequencies, and a negative one is imaginary. Stability away from Γ wasn't calculated. Intensities are areas, averaged over directions and for a mole of the formula as it's written. A relative one has the largest as 100, and is null where symmetry forbids the line. Brackets give the direction of the field that is absorbed. Only the main shares of the kinetic energy are given.", "The remaining notes are on the crystal's structure and ground state.", "With spin–orbit coupling a gap in r²SCAN is usually too narrow, so it needn't be nearer the real one than the gap without.", "The magnetic orders were compared without spin–orbit coupling, which is strong on Ru and Ir, and can change which is lowest.", "r²SCAN can choose the wrong magnetic order, or give one to a crystal that really has none."], "caution": "Some of these results are doubtful; see the notes after them.", "values": {"infrared_active_lines": 27, "strongest_line_cm-1": null}, "structure": {"cell": {"a": 5.773, "c": 14.212}, "sites": [["Ba", "2c", 0, 0, 0.2488], ["Ba", "2d", "1/3", "2/3", 0.0883], ["Ba", "2d", "1/3", "2/3", 0.41], ["Mg", "1a", 0, 0, 0], ["Mg", "1b", 0, 0, 0.5], ["Ru", "2d", "1/3", "2/3", 0.6531], ["Ir", "2d", "1/3", "2/3", 0.8448], ["O", "6i", 0.1717, 0.8283, 0.583], ["O", "6i", 0.1709, 0.8291, 0.9181], ["O", "6i", 0.484, 0.516, 0.7498]], "relaxed_in": "r²SCAN", "starting_structure": "a calculated one from the Materials Project"}, "ground_state": {"method": "r²SCAN", "program": "dft", "energy_above_hull_meV_per_atom": 3, "magnetic_order": "antiferromagnetic"}, "notes_on_the_results": {"notes": ["In r²SCAN the gap is under 0.3 eV, so the crystal was relaxed again in PBEsol+U, with a U of 2.5 eV on Ir and 3.5 eV on Ru. These results are for that crystal, and the structure that is given is the one from which it began. The new cell is 1.9% smaller, and its gap on the k-mesh is 0.24 eV. In PBEsol+U the least direct gap is only 0.23 eV, under our limit of 0.3 eV, below which the response to a field may not be converged. So the spectrum's numbers are only as calculated, and the instability is unsure too. None but the number of lines counts as a value.", "The mode at 102i cm⁻¹ would give the strongest line if its frequency were real.", "The Born charges, as means over directions and each element's atoms, are 3.14 for Ba, 1.75 for Mg, 2.39 for Ru, −5.45 for Ir and −0.90 for O. A line's dipole needn't follow from the mean Born charges, since their principal values run from 0.43 to 5.26 for Ba, from −0.75 to 5.87 for Mg, from −1.40 to 9.95 for Ru, from −8.62 to 0.90 for Ir and from −6.78 to 7.01 for O.", "An imaginary frequency means that in PBEsol+U the crystal would distort along that vibration. Moving the atoms along the vibration at 102i cm⁻¹ would lower the space group to Cm or C2, or further, depending on how its components are combined.", "Spin–orbit coupling closes the gap in r²SCAN, so these values, which leave it out, may be far off.", "The remaining notes are on the crystal's structure and ground state.", "In its magnetic order, a distortion strains the crystal by up to 0.4% and shifts atoms by up to 0.02 Å, which is averaged out in the structure that is given.", "Without a U, the gap in r²SCAN of a compound with moments on an open d shell can be several times too narrow."]}, "run_times": {"this_property": ["PBEsol+U single point, 9 runs (60 atoms, spin-polarised): from 15 s (15 k-points) to 1.7 min (80 k-points) on 16 vCPUs (Intel Xeon), summing to 5.5 min.", "PBEsol+U search for the lowest filling of the orbitals (60 atoms, 6 k-points, spin-polarised, light settings): 2.3 min on 16 vCPUs (Intel Xeon).", "PBEsol+U relaxation (60 atoms, 25 k-points, spin-polarised, 8 steps): 54 s on 16 vCPUs (Intel Xeon).", "PBEsol+U single point with band energies, 2 runs (60 atoms, 64 k-points, spin-polarised): 77 s (bands at 26 k-points) and 94 s (bands at 66 k-points) on 16 vCPUs (Intel Xeon).", "PBEsol+U DFPT Γ-point phonons, permittivity and Born charges with their ground state (60 atoms, 64 k-points, further k-points of its own for the field's response, spin-polarised): 4.3 h on 16 vCPUs (Intel Xeon).", "Together these used 72 vCPU-hours."]}}